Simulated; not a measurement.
{"film": "Al3Sc", "face": "Al₃Sc(111)", "precursor": "ScCl3", "co_reactants": ["Al(CH3CH(CH2)CH3)3"], "abbreviations": {"CH3CH(CH2)CH3": "isobutyl, C4H9"}, "about": "A calculated cycle of thermal atomic layer deposition (ALD), in growth on one face of the film itself, so it says nothing of nucleation on another material. Its values are calculated, and use a measurement only where they say so. The precursor and the process may never have been tried, and volatility wasn't calculated. * marks an adsorbed species, (g) a gas and (s) a solid. Formulas show which atoms are joined, and no multiple bonds.", "caveat": "In rev-vdW-DF2's tests of this slab with Cl, CO and an adatom, a finer k-mesh than the energies' moved an energy of adsorption by up to 0.03 eV (2.3%), a wider cell (where the site was the same) by 0.04 eV (2.8%), and more held layers by 0.11 eV (7.6%), where the percentages are of those energies' mean size.", "series": ["Thermal ALD on Al₃Sc(111) with Al(CH3CH(CH2)CH3)3, in which the metal's precursor changes", "Thermal ALD on Al₃Sc(111) from ScCl3, in which the co-reactant changes", "Thermal ALD from ScCl3 and Al(CH3CH(CH2)CH3)3, in which the film or its face changes"], "conditions": "ScCl3 at 10 Pa for 2 s, then Al(CH3CH(CH2)CH3)3 at 100 Pa for 10 s, each followed by 5 s in vacuum. Single ScCl3 units are in equilibrium with larger molecules, which are taken to land as such units with no barrier.", "method": {"slab": "The slab was cut from the crystal at rev-vdW-DF2's lattice (a = 4.094 Å), and is 7.3 Å thick, with its lowest 50% of atoms held and Al and Sc outermost. In rev-vdW-DF2 it had the lowest surface energy of 9 endings of 5 low-index faces that aren't polar, each in its smallest cell, at chemical potentials midway between those of the film's equilibria with its two neighbouring solids.", "dft": "Plane-wave PAW DFT in our DFT code. Each adsorbed fragment and each step was calculated alone on a slab about 11 to 14 Å wide. Learned potentials proposed poses and paths, and rev-vdW-DF2 gave the structures and the adsorbates' harmonic vibrations. r²SCAN+rVV10, optB88-vdW and RPBE are single points on those. optB88-vdW is close kin to rev-vdW-DF2, so their agreement shows little. RPBE has no dispersion, and can leave a molecule unbound on those structures, which acts as a false barrier to its landing, so its kinetics means little for bulky precursors.", "network": "The steps were listed by rule: the loss of each ligand, the scissions of small fragments, chosen transfers of H and of ligands, and the ways to volatile products. A step outside that list may be faster. A metal complex or silane that any of our cycles doses is taken only in the pose in which it lands, even where a step makes it on the face. Some have a form that is lower by 0.2 to about 2 eV, so such a step can be far too slow. A larger ligand breaks down only by the one or two routes that a rough search with the learned potential PET-MAD found easiest, and takes H in one order. That choice matters: for one Ru precursor, adding other cycles' carbon fragments cut the growth 7 to 600 times, and the precursor's own deposition thousands of times. The co-reactant by itself runs on all this cycle's steps, which depend on the precursor's ligands, so its own deposit, and whether growth counts as self-limited, can differ greatly between cycles on one face.", "rates": "Harmonic transition-state theory, on the adsorbates' own modes less a saddle's lowest, with those under 50 cm⁻¹ raised to that, and ideal gases with their full entropy. There's no tunnelling, and equivalent paths count once. Diffusion and a molecule's landing in its adsorbed state are assumed to have no barrier. An atom joins or leaves a solid, with no barrier, as a bare adatom. On a flat face a lone one usually lies well above the solid, so the last ligand may leave more easily at a real step or island. A metal atom can also do so with one of the face's O, as at a kink, and in a further run with one halogen. Either can give etching, which may or may not be real. Where DFT's layers of a compound film's own elements, or of Al or Zn, gather into islands, atoms also pass straight between those and the solids, which can speed etching as well as growth, though a step's values are a lone adatom's. Other atoms first have to leave theirs.", "simulation": "Our own mean-field rate equations, with 15 sites a nm² and nothing fitted to measurements, ran from the clean face for up to 100 cycles. Residues can go on building up for thousands, so even a growth that isn't marked as still changing may later fall, or stop. By-products never return, one with a metal, Si or B but no C or H leaves no faster than its vapour pressure in that functional allows (where it isn't also a reactant, and the calculated solids and 100 Pa of O2 can make it up; RPBE's is often many powers of ten above the others', and can give false etching), and the face keeps its structure. In a cycle, residues stay on top and block the face, and a solid that their chemical potentials favour is only noted. The precursor was also run by itself, on the steps that all its cycles on this face share, and once more with its metal's carbides, nitrides, oxides and phosphides free to grow and one atomic layer of the film within reach. Any carbon of its own can also become graphite, with no barrier, in a third such run, and in no other. In those three its own O, and its N except on a nitride, are crowded as its other fragments are. No other solid has a surface of its own, so the model can miss the growth of an oxide that ends a real window. The cycles ended sooner only where they repeated exactly, or were very slow to integrate. Any others are marked as still changing if their deposit varied by over 5% plus 0.005 atoms a nm² in the last 30, unless they swing. A swing's mean can depend on the time steps. The metal and each calculated compound of the film's two elements can grow, with no barrier to nucleation or to mixing, though a bare metal atom reaches a compound only through its pure solid, and one atomic layer of the earlier film can react in each cycle, or in the whole of a reactant's run by itself. Many windows rest on that depth. Bare foreign adatoms that are under 1e-20 a site name no solid, unless the face also holds islands of them, or bare carbon chains.", "crowding": "A fragment's binding weakens as in DFT's layers of it, or of one with the same two or more atoms other than H, and steeply beyond the densest, which a small cell can make too sharp for a large ligand. Any other, and NH3, is raised by the layer's spreading pressure times its van der Waals footprint, and if it's volatile by at most its binding. Any attraction in DFT's layers is left out, unless single atoms gather into islands. A gas with a calculated vapour pressure counts as volatile above 1e-4 Pa, a sharp switch that can itself start or stop the growth. Only this cycle's own layers lend their curves, so another cycle on this face may crowd the same fragment differently. A molecule that may lie on top of the layer takes almost no room, so one that evaporates slowly can pile up past a layer. A metal complex's saddle is raised as its reactants are, and any other by the mean of its two sides. There are no hydrogen bonds between unlike species, so NH3 and H2O are hindered too much. In 5678 of our rev-vdW-DF2 calculations of a fragment or a saddle in a layer of another, made after this rule was chosen, the mean rise was 0.52 eV, and 0.80 eV by this rule, whose mean error was 0.50 eV (77% of the rises' mean size). 40% of those layers were of O, CO, Cl or F, and 75% on pure metals. A full layer can jam, since a step's products need their whole size in it, which can give a false lack of growth. Growth can be very sensitive to those sizes: making one residue 7% smaller cut one cycle's a hundredfold, and giving fragments that differ only in H their own sizes, in place of one, moved some onsets by over 200 K, in several functionals alike. The model also assumes that H crowds only H, that bare metal atoms crowd only each other, that a co-reactant's own O, N, halogen, Si, B, Al or Zn species crowd only each other (but for O beside a halide or oxide precursor), and that all the rest crowd each other. In DFT's layers those groups do crowd each other. The assumption stands in for a real layer's defects and for reactions on top of it, so the groups' amounts can add up to more than a real face holds. One further run has a single group. Where a layer was calculated in two cells, and its lone fragment binds more strongly in the wider one than in the narrower, that gain is left out, as is any smaller repulsion."}, "checks_against_measurements": ["This model missed our pass mark against published processes (70% of each outcome right, and temperatures within 50 K, better than guessing their median and 75% in order). So did an earlier version, whose cases guided its changes. It ran at its own doses, on flat faces, and is fitted to no case, but wasn't built blind to any. Growth counted, self-limited or not, at any temperature that the paper tried, unless one foreign solid stayed favoured. The figures are rev-vdW-DF2's. Its new cases are too few for a pass. Of 6 processes that grew the metal, it grew it in 3, but all of those are just old cases with one more dose. In 6 that grew an oxide or a nitride, it grew no metal, but nothing else either. For 7 precursors, its temperatures of decomposition were a mean 219 K from the published ones (42% of the absolute temperature; +162 K with its sign), or 120 K (23%; +40 K) if their carbon can become graphite, against 85 K for guessing their median. Many of the published ones are only upper bounds, and one is disputed. On the old cases, which are no test of the changes, it grew the metal in 19 of the 24 that did (RPBE in 4, and rev-vdW-DF2 in 2 if every adsorbate crowds every other), and wrongly in 3 of the 11 that didn't. It was off by 78 K (16%; +58 K) in 18 lowest reported temperatures of growth, against 47 K for guessing, and by 267 K (50%; +255 K) in 8 of decomposition, or 126 K (24%; +37 K) with graphite, against 86 K. Temperatures outside 50 to 650 °C count as those ends, and without graphite 9 of the 15 precursors didn't decompose below 650 °C. Most of the processes that grew the metal burn the ligands of Ru, Rh or Ir, and none confirms the model's growth from a chloride, or of a silicide or an aluminide.", "Against the tabulated enthalpies of 26 whole reactions of 12 precursors (halides, carbonyls and RuO₄), for each molecule of precursor, the mean absolute error was 1.57 eV (47% of the mean size) in rev-vdW-DF2, 1.59 (47%) in r²SCAN+rVV10, 1.94 (57%) in optB88-vdW and 1.76 (52%) in RPBE. Every one was too far uphill in every method, so the methods' spread doesn't show this error. VASP repeated three of them in all but RPBE, and was a further 0.05 to 0.36 eV uphill (2% to 13% of the error). In rev-vdW-DF2, 93 differences between them of over 0.3 eV (5.1 on average) were 15% off, and 95% had the right sign. So rev-vdW-DF2 missed our pass mark (0.5 eV and 15%). For 3 that burn two precursors' ligands, the mean absolute error was 5.53 eV (8.9% of the mean size) in rev-vdW-DF2, 4.46 (7.1%) in r²SCAN+rVV10, 5.67 (9.1%) in optB88-vdW and 4.88 (7.8%) in RPBE. So rev-vdW-DF2 missed our pass mark (the same).", "Against 15 barriers of small molecules on Ru, Rh, Ir and NiAl, derived from measurements (three are those of functionals that match molecular beams, one of them RPBE), the mean absolute error was 0.41 eV (46% of the mean size) in rev-vdW-DF2, 0.50 (55%) in r²SCAN+rVV10, 0.35 (39%) in optB88-vdW and 0.16 (18%) in RPBE. On average rev-vdW-DF2 put the 7 from the gas 0.56 eV (77%) too low, the 5 splittings on the surface 0.29 eV (31%) too low and the 3 recombinations 0.28 eV (22%) too high. In rev-vdW-DF2, 29 differences between them of over 0.2 eV (0.87 on average) were 58% off, and 86% had the right sign. So rev-vdW-DF2 missed our pass mark (0.2 eV and 25%, with differences under 50% off and 85% right in sign). RPBE met it. Trends between faces are barely tested. No measured case had a halogen, a precursor or a large ligand, or was on Mo or a silicide.", "Against 9 binding energies of H, O and small molecules on Ru, Rh and Ir, derived from measurements, the mean absolute error was 0.33 eV (29% of the mean size) in rev-vdW-DF2, 0.49 (43%) in r²SCAN+rVV10, 0.33 (29%) in optB88-vdW and 0.29 (25%) in RPBE. In rev-vdW-DF2, all of them were too strong. RPBE's error is mostly that of NH₃ and two alkanes, which it binds too weakly or not at all. In rev-vdW-DF2, 7 differences between them of over 0.2 eV (0.61 on average) were 25% off, and 100% had the right sign. So rev-vdW-DF2 missed our pass mark (0.2 eV and 25%, with differences under 50% off and 85% right in sign). Trends between faces are barely tested. No measured case had a halogen, a precursor or a large ligand, or was on Mo or a compound."], "this_network": {"fragments": 54, "steps": {"with a saddle": 68, "with no saddle on their lowest proposed path": 3, "with an estimated top": 6, "dropped, since a fragment of theirs falls apart by itself": 1}, "layers": 11}, "how_steps_are_given": "Each functional's list is the reaction energy and the barrier (electronic, in eV), and log10 of the rate constant per second at 200, 300 and 400 °C. All are for the bare face, and count from reactants that lie apart, so crowding changes them. A rate is the constant times each reactant's coverage, and a landing's is for one site at its dose's pressure. The bonds and the prefactor are rev-vdW-DF2's, and the prefactor goes with the electronic barrier at 300 °C. The lists of fastest steps rank only scissions, chosen transfers and desorption, and not additions or most other reverse steps, which may be faster.", "cycle": {"simulation": "rev-vdW-DF2's at 225 °C", "outcome": "the cycles deposit an excess of the co-reactant's metal, off the film's composition, with solid C favoured; the co-reactant by itself, from the clean face, goes on depositing its own metal", "its last cycle's balance for each Sc atom, to two figures, without traces but with side reactions, which an endless supply of gas can make huge": "5300 Al(CH3CH(CH2)CH3)3(g) + 0.52 [ScCl3]2(g) → Al3Sc(s) + 5300 Al(s) + 3 Al(CH3CH(CH2)CH3)2Cl(g) + 0.063 ScCl3(g) + 0.7 CH3CH(CH3)CH3(g) + 16000 CH3C(CH2)CH3(g) + 0.12 C2H4(g) + 8000 H2(g)", "route": "One closed route along that cycle's net flows, for one unit of Al3Sc. Others run beside it, so its net reaction needn't be the balance.", "net": {"reaction": "6 Al(CH3CH(CH2)CH3)3(g) + 1/2 [ScCl3]2(g) → Al3Sc(s) + 3 Al(CH3CH(CH2)CH3)2Cl(g) + 12 CH3C(CH2)CH3(g) + 6 H2(g)", "electronic energy, and free energy at 200, 300 and 400 °C with each gas at 1 bar, in eV": {"rev-vdW-DF2": [8.12, -3.79, -5.91, -8.04], "r²SCAN+rVV10": [9.29, -2.63, -4.75, -6.88], "optB88-vdW": [8.68, -3.24, -5.36, -7.49], "RPBE": [5.37, -6.55, -8.67, -10.79]}, "agreement": "The functionals agree on the sign at 300 °C, where they differ by up to 3.92 eV, or 64% of its mean size.", "by_other_methods": {"about": "Enthalpy at 298 K, partly from measurement. The gases and the solid's free atoms are in each method, in Gaussians, with rev-vdW-DF2's vibrations. The atoms condense by their elements' measured enthalpies of sublimation (CRC Handbook, 2000), and a compound forms from its elements in rev-vdW-DF2. It has no spin–orbit coupling, whose lowering of a heavy atom would put deposition further downhill. No rate or simulation uses it. Against the tabulated enthalpies of 12 reductions of gaseous halides and oxides by H₂, the mean absolute error was 0.46 eV (20% of the mean size) in ωB97M-V, 0.55 (23%) in ωB97M(2) and 0.35 (15%) in CCSD(T). So ωB97M-V missed our pass mark (0.5 eV and 15%). On the 26 reactions by which the slabs' methods were checked, the mean absolute error was 0.72 eV (21% of the mean size) in ωB97M-V, 0.85 (25%) in ωB97M(2) and 0.32 (9.4%) in CCSD(T). On the 3 that burn ligands, the mean absolute error was 1.68 eV (2.7% of the mean size) in ωB97M-V, 1.68 (2.7%) in ωB97M(2) and 0.32 (2.1%) in CCSD(T) (on the 1 that gave a value). No scored case had Rh or Ir.", "enthalpy_at_25_°C_eV": {"CCSD(T)": 7.42, "ωB97M-V": 7.87, "ωB97M(2)": 7.84}}}, "doses": [{"dose": "ScCl3", "sum": "1/2 [ScCl3]2(g) → ScCl3*", "steps": [{"step": "[ScCl3]2(g) → 2 ScCl3*", "times": "1/2", "rev-vdW-DF2": [-3.95, 0.0, 3.7, 3.6, 3.6], "r²SCAN+rVV10": [-4.1, 0.0, 3.7, 3.6, 3.6], "optB88-vdW": [-4.06, 0.0, 3.7, 3.6, 3.6], "RPBE": [-2.06, 0.0, 3.7, 3.5, 2.4]}]}, {"dose": "Al(CH3CH(CH2)CH3)3", "sum": "6 Al(CH3CH(CH2)CH3)3(g) + ScCl3* → Al3Sc(s) + 3 Al(CH3CH(CH2)CH3)2Cl(g) + 12 CH3C(CH2)CH3(g) + 6 H2(g)", "steps": [{"step": "Al(CH3CH(CH2)CH3)3(g) → Al(CH3CH(CH2)CH3)3*", "times": "6", "rev-vdW-DF2": [-1.57, 0.0, 4.8, 4.7, 4.7], "r²SCAN+rVV10": [-1.59, 0.0, 4.8, 4.7, 4.7], "optB88-vdW": [-1.68, 0.0, 4.8, 4.7, 4.7], "RPBE": [0.37, 0.37, -5.5, -4.7, -4.1]}, {"step": "Al(CH3CH(CH2)CH3)3* → Al(CH3CH(CH2)CH3)2* + CH3CH(CH2)CH3*", "times": "6", "rev-vdW-DF2": [-0.43, 0.26, 8.9, 9.4, 9.7], "r²SCAN+rVV10": [-0.48, 0.24, 9.1, 9.5, 9.8], "optB88-vdW": [-0.35, 0.3, 8.5, 9.0, 9.4], "RPBE": [-0.51, 0.31, 8.3, 8.9, 9.3], "bonds_at_the_saddle": "Al–C 2.71 Å", "log10_prefactor": 11.6}, {"step": "Al(CH3CH(CH2)CH3)2* → Al(CH3CH(CH2)CH3)* + CH3CH(CH2)CH3*", "times": "3", "rev-vdW-DF2": [0.1, 0.84, 4.5, 6.0, 7.0], "r²SCAN+rVV10": [0.0, 0.83, 4.5, 6.0, 7.1], "optB88-vdW": [0.16, 0.83, 4.6, 6.1, 7.1], "RPBE": [0.14, 0.84, 4.5, 6.0, 7.1], "bonds_at_the_saddle": "Al–C 3.18 Å", "log10_prefactor": 13.3}, {"step": "Al(CH3CH(CH2)CH3)* → Al* + CH3CH(CH2)CH3*", "times": "3", "rev-vdW-DF2": [0.27, 1.19, 0.8, 3.0, 4.5], "r²SCAN+rVV10": [0.3, 1.37, -1.0, 1.4, 3.2], "optB88-vdW": [0.32, 1.19, 0.8, 2.9, 4.5], "RPBE": [0.59, 1.35, -0.8, 1.6, 3.3], "bonds_at_the_saddle": "Al–C 3.03 Å", "log10_prefactor": 13.4}, {"step": "CH3CH(CH2)CH3* → CH3C(CH2)CH3* + H*", "times": "12", "rev-vdW-DF2": [0.19, 0.65, 7.8, 8.8, 9.5], "r²SCAN+rVV10": [0.21, 0.73, 7.0, 8.1, 8.9], "optB88-vdW": [0.13, 0.65, 7.8, 8.8, 9.5], "RPBE": [0.06, 0.7, 7.3, 8.4, 9.1], "bonds_at_the_saddle": "C–H 1.53 Å", "log10_prefactor": 14.5}, {"step": "CH3C(CH2)CH3* → CH3C(CH2)CH3(g)", "times": "12", "rev-vdW-DF2": [0.63, 0.63, 9.8, 10.8, 11.5], "r²SCAN+rVV10": [0.67, 0.67, 9.4, 10.5, 11.2], "optB88-vdW": [0.69, 0.69, 9.2, 10.3, 11.1], "RPBE": [-0.06, 0.0, 13.0, 13.1, 13.1], "log10_prefactor": 16.4}, {"step": "ScCl3* → ScCl2* + Cl*", "rev-vdW-DF2": [0.65, 0.69, 5.3, 6.6, 7.5], "r²SCAN+rVV10": [0.67, 0.73, 4.9, 6.2, 7.2], "optB88-vdW": [0.69, 0.72, 5.0, 6.4, 7.3], "RPBE": [0.68, 0.7, 5.2, 6.5, 7.5], "bonds_at_the_saddle": "Sc–Cl 3.60 Å", "log10_prefactor": 12.7}, {"step": "ScCl2* → ScCl* + Cl*", "rev-vdW-DF2": [0.86, 0.86, 3.5, 5.1, 6.2], "r²SCAN+rVV10": [0.91, 0.93, 2.7, 4.5, 5.7], "optB88-vdW": [0.89, 0.89, 3.2, 4.9, 6.0], "RPBE": [0.91, 0.91, 3.0, 4.7, 5.9], "bonds_at_the_saddle": "Sc–Cl 3.76 Å", "log10_prefactor": 12.6}, {"step": "ScCl* → Sc* + Cl*", "rev-vdW-DF2": [0.99, 0.99, 2.1, 3.9, 5.2], "r²SCAN+rVV10": [1.09, 1.1, 0.9, 2.9, 4.3], "optB88-vdW": [1.01, 1.01, 1.8, 3.7, 5.0], "RPBE": [1.07, 1.07, 1.3, 3.3, 4.7], "bonds_at_the_saddle": "Sc–Cl 4.44 Å", "log10_prefactor": 12.6}, {"step": "Al(CH3CH(CH2)CH3)2* + Cl* → Al(CH3CH(CH2)CH3)2Cl*", "times": "3", "note": "Its lowest proposed path had no saddle. Any further barrier is the height of a pose on that path over the lowest one.", "rev-vdW-DF2": [0.08, 0.24, 9.4, 9.8, 10.1], "r²SCAN+rVV10": [0.09, 0.28, 9.0, 9.5, 9.9], "optB88-vdW": [0.05, 0.26, 9.2, 9.6, 10.0], "RPBE": [0.15, 0.38, 7.9, 8.6, 9.1], "log10_prefactor": 11.9}, {"step": "Al(CH3CH(CH2)CH3)2Cl* → Al(CH3CH(CH2)CH3)2Cl(g)", "times": "3", "rev-vdW-DF2": [1.91, 1.91, -0.9, 2.5, 4.9], "r²SCAN+rVV10": [1.96, 1.96, -1.5, 2.1, 4.5], "optB88-vdW": [2.01, 2.01, -2.0, 1.6, 4.1], "RPBE": [0.29, 0.29, 13.0, 13.1, 13.1], "log10_prefactor": 19.3}, {"step": "2 H* → H2*", "times": "6", "note": "Its top is the highest of several saddles.", "rev-vdW-DF2": [0.59, 1.05, 2.3, 4.3, 5.6], "r²SCAN+rVV10": [0.71, 1.14, 1.3, 3.5, 4.9], "optB88-vdW": [0.6, 1.1, 1.8, 3.8, 5.2], "RPBE": [0.52, 1.03, 2.5, 4.4, 5.8], "bonds_at_the_saddle": "H–H 1.01 Å", "log10_prefactor": 13.5}, {"step": "H2* → H2(g)", "times": "6", "rev-vdW-DF2": [0.28, 0.28, 11.8, 12.1, 12.3], "r²SCAN+rVV10": [0.3, 0.3, 11.5, 11.9, 12.2], "optB88-vdW": [0.27, 0.27, 11.9, 12.2, 12.4], "RPBE": [0.09, 0.09, 13.0, 13.1, 13.1], "log10_prefactor": 14.6}, {"step": "Sc* → Sc(s)", "reaction_energy_eV": {"rev-vdW-DF2": -0.43, "r²SCAN+rVV10": -0.4, "optB88-vdW": -0.45, "RPBE": -0.41}}, {"step": "1/3 Sc(s) + Al* → 1/3 Al3Sc(s)", "times": "3", "reaction_energy_eV": {"rev-vdW-DF2": -0.69, "r²SCAN+rVV10": -0.7, "optB88-vdW": -0.63, "RPBE": -0.69}}]}]}, "competing_reactions": {"fastest_steps_of_each_reactant_and_ligand": {"ScCl3*": [{"step": "ScCl3* → ScCl2* + Cl*", "values": "as above"}, {"step": "ScCl3* + Al* → ScCl2* + AlCl*", "rev-vdW-DF2": [0.73, 0.93, 2.9, 4.6, 5.8], "r²SCAN+rVV10": [0.68, 0.94, 2.7, 4.5, 5.7], "optB88-vdW": [0.78, 0.96, 2.5, 4.3, 5.6], "RPBE": [0.44, 0.73, 5.0, 6.3, 7.3], "bonds_at_the_saddle": "Sc–Cl 4.55 Å, Cl–Al 2.20 Å", "log10_prefactor": 12.8}, {"step": "Al(CH3CH(CH2)CH3)2* + ScCl3* → Al(CH3CH(CH2)CH3)2Cl* + ScCl2*", "rev-vdW-DF2": [0.73, 1.05, 1.7, 3.6, 5.0], "r²SCAN+rVV10": [0.75, 1.14, 0.7, 2.9, 4.4], "optB88-vdW": [0.74, 1.07, 1.5, 3.5, 4.9], "RPBE": [0.82, 1.18, 0.4, 2.6, 4.1], "bonds_at_the_saddle": "Sc–Cl 4.10 Å, Al–Cl 2.67 Å", "log10_prefactor": 12.9}, {"step": "ScCl3* → ScCl3(g)", "rev-vdW-DF2": [2.97, 2.97, -13.3, -8.0, -4.3], "r²SCAN+rVV10": [3.12, 3.12, -14.9, -9.3, -5.4], "optB88-vdW": [3.06, 3.06, -14.2, -8.7, -4.9], "RPBE": [1.82, 1.82, -1.0, 2.2, 4.4], "log10_prefactor": 18.2}], "Al(CH3CH(CH2)CH3)3*": [{"step": "Al(CH3CH(CH2)CH3)3* → Al(CH3CH(CH2)CH3)2* + CH3CH(CH2)CH3*", "values": "as above"}, {"step": "Al(CH3CH(CH2)CH3)3* → Al(CH3CH(CH2)CH3)3(g)", "rev-vdW-DF2": [1.57, 1.57, 2.6, 5.4, 7.4], "r²SCAN+rVV10": [1.59, 1.59, 2.4, 5.2, 7.2], "optB88-vdW": [1.68, 1.68, 1.4, 4.4, 6.5], "RPBE": [-0.37, 0.0, 13.0, 13.1, 13.1], "log10_prefactor": 19.2}, {"step": "Al(CH3CH(CH2)CH3)3* + ScCl3* → Al(CH3CH(CH2)CH3)3Cl* + ScCl2*", "note": "Its top isn't a converged saddle, but is held where a learned potential's was.", "rev-vdW-DF2": [1.07, 1.11, -0.1, 2.0, 3.5], "r²SCAN+rVV10": [1.12, 1.12, 0.1, 2.2, 3.6], "optB88-vdW": [0.98, 1.03, 0.8, 2.8, 4.2], "RPBE": [0.84, 0.84, 3.2, 4.7, 5.8], "log10_prefactor": 11.8}], "CH3CH(CH2)CH3*": [{"step": "CH3CH(CH2)CH3* → CH3C(CH2)CH3* + H*", "values": "as above"}]}, "the_precursor_alone": {"about": "One dose and purge of the precursor on the clean face at 400 °C, in rev-vdW-DF2's simulation.", "gases_given_off_less_taken_up_per_nm2": {"[ScCl3]2(g)": -1.3, "AlCl(g)": 0.061, "ScCl3(g)": 0.026}, "left_on_each_nm2": {"ScCl3*": 2.5, "Al*": 0.25}, "one_of_its_routes": "[ScCl3]2(g) → 2 ScCl3*", "steps": [{"step": "[ScCl3]2(g) → 2 ScCl3*", "values": "as above"}]}, "by_thermodynamics": {"about": "Each reactant's most favourable overall reaction by itself or with the film, whatever its rate, among the calculated solids and this network's gases, by rev-vdW-DF2's free energy at 300 °C.", "ScCl3": {"reaction": "[ScCl3]2(g) → 2 ScCl3(s)", "electronic energy, and free energy at 200, 300 and 400 °C with each gas at 1 bar, in eV": {"rev-vdW-DF2": [-2.75, -1.5, -1.25, -1.01], "r²SCAN+rVV10": [-3.13, -1.87, -1.63, -1.38], "optB88-vdW": [-3.13, -1.88, -1.63, -1.39], "RPBE": [-0.75, 0.51, 0.75, 1.0]}, "agreement": "The functionals disagree on the sign at 300 °C, where they differ by up to 2.38 eV, or 181% of its mean size."}, "Al(CH3CH(CH2)CH3)3": {"reaction": "5 Al3Sc(s) + Al(CH3CH(CH2)CH3)3(g) → 4 Al4C3(s) + 5 ScH2(s) + 17/2 H2(g)", "electronic energy, and free energy at 200, 300 and 400 °C with each gas at 1 bar, in eV": {"rev-vdW-DF2": [-2.2, -8.11, -8.73, -9.39], "r²SCAN+rVV10": [-3.0, -8.91, -9.53, -10.18], "optB88-vdW": [-4.45, -10.36, -10.99, -11.64], "RPBE": [3.6, -2.31, -2.93, -3.59]}, "agreement": "The functionals agree on the sign at 300 °C, where they differ by up to 8.06 eV, or 100% of its mean size."}}, "decomposition_in_the_gas": {"method": "Single points in Gaussian bases in our DFT code, on PBE0-D3(BJ) structures, for the single steps that a search with the learned potential OrbMol-v2 found likeliest. Saddles have transition-state theory's rates, and bonds that break without one a ceiling, from rejoining at every collision. The rates are for 10 Pa of the vapour in 100 Pa of N2, and are forward ones alone, so less is lost where the products rejoin. Surfaces, chains and routes of several steps aren't counted, and can be far faster. Against 5 measured rates of silanes' and aluminium alkyls' eliminations at high pressure, the rates were off by a mean factor of 18.1 in ωB97M-V, 19.8 in PBE0-D3(BJ) and 86.0 in r²SCAN-D4. As free-energy barriers, in ωB97M-V, 8 differences between them of over 0.2 eV (0.68 on average) were 29% off, and 100% had the right sign. So ωB97M-V missed our pass mark (tenfold, with differences under 50% off and 85% right in sign). No transition metal's rate was checked, nor the slowing at low pressure. These rates aren't in the simulation.", "ScCl3": {"fastest_at_400_°C": "ScCl3 → ScCl2 + Cl", "doubts": ["Some of these results are doubtful; see the notes after them."], "log10 of the calculated channels' forward rate per second at 200, 300 and 400 °C": {"ωB97M-V": [-44.1, -33.1, -25.4], "PBE0-D3(BJ)": [-44.3, -33.2, -25.5], "r²SCAN-D4": [-45.4, -34.1, -26.3], "ωB97M(2)": [-45.1, -33.9, -26.1], "CCSD(T)": [-46.0, -34.6, -26.7]}, "notes_on_the_results": {"doubts": ["These are the rates of the route through single ScCl3 alone, and neither the vapour's rate nor a ceiling on it: at 300 °C it's mostly oligomers, which may decompose far faster by themselves.", "The splitting of Sc2Cl6 isn't counted as decomposition. In ωB97M-V, under 0.1% of the formula units in 10 Pa are single ScCl3 at 100 °C, and 5.1% at 400 °C. The total lacks their reactions with each other, and the oligomers' own channels."]}}, "Al(CH3CH(CH2)CH3)3": {"fastest_at_400_°C": "Al(CH3CH(CH2)CH3)3 → AlH(CH3CH(CH2)CH3)2 + CH3C(CH2)CH3", "doubts": ["Some of these results are doubtful; see the notes after them."], "log10 of the calculated channels' forward rate per second at 200, 300 and 400 °C": {"ωB97M-V": [1.4, 3.6, 5.1], "PBE0-D3(BJ)": [2.2, 4.3, 5.7], "r²SCAN-D4": [3.6, 5.4, 6.4], "ωB97M(2)": [1.1, 3.3, 4.9], "CCSD(T)": [1.1, 3.3, 4.9]}, "notes_on_the_results": {"doubts": ["This molecule is one of the check's. At 140 °C and high pressure, ωB97M-V's rate for single molecules is 280 times too fast."]}}}}, "simulated_growth": {"about": "Simulated every 25 °C. Growth is the metal's atoms a nm² in the last cycle, and counts from 0.15. It's unlimited, as in chemical vapour deposition, if it's over 30 or if a dose of the precursor by itself still deposits over a quarter as much after 200 to 1,900 s of it, on the shared steps, which lack any traps or routes that this cycle's add. That deposit may then still be changing, by tenfold or more. What one reactant deposits otherwise is named at about that share, and etching is a net loss of the metal. Such rates assume an endless supply of gas. Self-limited growth needn't be saturated, since the cycle may clear the residues that stop a reactant by itself. A window is where growth is self-limited, the metal's share of the deposit is within 9 at.% of the film's, the precursor doesn't go on depositing with its residues, and no foreign solid is named. One is named only if it's favoured at the end of every dose (in unlimited growth, of the precursor's), among the elements and the incomplete set of compounds, nearly all binary, that were calculated. The face also has to hold over one atom a nm² of each of its foreign elements, even if only in whole ligands, so a solid may be favoured within a window too. Of several, the one that gains most for each of its atoms is named, though another may be more stable. Where the cycles swing, and no solid passes that test in all of them, one that passes it in over half of them is named. All four functionals put every checked deposition from a halide, a carbonyl or RuO4 too far uphill, by about half of its enthalpy's mean size, so a lack of growth, or etching, may be false even where they agree.", "doubt": "In rev-vdW-DF2 ScCl3's dose is over 10,000 times its vapour pressure at 50 to 350 °C, so it would probably just condense there. The model doesn't let it, so any growth there may be false.", "rev-vdW-DF2": {"outcomes": {"50 to 75 °C": "no growth of Al3Sc", "100 °C": "no growth of Al3Sc, with solid Al4C3 favoured; the co-reactant by itself, from the clean face, goes on depositing its own metal", "125 to 150 °C": "the cycles deposit an excess of the co-reactant's metal, with solid Al4C3 favoured; the co-reactant by itself, from the clean face, goes on depositing its own metal", "175 °C": "the cycles deposit an excess of the co-reactant's metal; the co-reactant by itself, from the clean face, goes on depositing its own metal", "200 °C": "the cycles deposit an excess of the co-reactant's metal, with solid C favoured; the co-reactant by itself, from the clean face, goes on depositing its own metal", "225 °C": "the cycles deposit an excess of the co-reactant's metal, off the film's composition, with solid C favoured; the co-reactant by itself, from the clean face, goes on depositing its own metal", "250 to 325 °C": "the cycles deposit an excess of the co-reactant's metal, with solid C favoured; the co-reactant by itself, from the clean face, goes on depositing its own metal", "350 to 400 °C": "the cycles deposit an excess of the co-reactant's metal, off the film's composition, with solid C favoured; the co-reactant by itself, from the clean face, goes on depositing its own metal", "425 to 650 °C": "the cycles deposit an excess of the co-reactant's metal, off the film's composition, with solid C favoured; a dose converts or removes nearly all of the main solid within reach, so the amounts may depend on that assumed depth; the co-reactant by itself, from the clean face, goes on depositing its own metal"}, "°C": [100, 150, 200, 250, 300, 350, 400], "Sc in a cycle": [0, 0.02, 0.071, 0.13, 0.037, 0.23, 1.1], "Al in a cycle": [10, 210, 3100, 28000, 170000, 600000], "Sc from the precursor alone": [0, 0, 0, 0, 0, 0, 0], "atoms from Al(CH3CH(CH2)CH3)3 alone, in one dose after a long exposure of the clean face": [0.16, 9.4, 210, 3100, 28000, 170000, 600000], "at_100_°C_where_the_cycles_give_no_growth": {"left_on_each_nm2": {"Al*": 14, "Al(CH3CH(CH2)CH3)*": 3.0, "ScCl3*": 2.4, "H*": 0.87}, "most_limiting_step": "None was found within a few cycles, but making Al(CH3CH(CH2)CH3)2* + Cl* → Al(CH3CH(CH2)CH3)2Cl* ten times faster both ways helps later. Over the last 20 of 200 more cycles the mean growth is 0.002 with that haste, and 0.00056 without. No other step was followed so long."}}, "r²SCAN+rVV10": {"outcomes": {"50 to 100 °C": "no growth of Al3Sc", "125 to 150 °C": "no growth of Al3Sc, with solid Al4C3 favoured", "175 °C": "no growth of Al3Sc, with solid Al4C3 favoured; the co-reactant by itself, from the clean face, goes on depositing its own metal", "200 °C": "the cycles deposit an excess of the co-reactant's metal, with solid Al4C3 favoured; the co-reactant by itself, from the clean face, goes on depositing its own metal", "225 to 475 °C": "the cycles deposit an excess of the co-reactant's metal, with solid C favoured; the co-reactant by itself, from the clean face, goes on depositing its own metal", "500 to 550 °C": "the cycles deposit an excess of the co-reactant's metal, off the film's composition, with solid C favoured; the co-reactant by itself, from the clean face, goes on depositing its own metal", "575 to 650 °C": "the cycles deposit an excess of the co-reactant's metal, off the film's composition, with solid C favoured; a dose converts or removes nearly all of the main solid within reach, so the amounts may depend on that assumed depth; the co-reactant by itself, from the clean face, goes on depositing its own metal"}, "°C": [100, 150, 200, 250, 300, 350, 400], "Sc in a cycle": [0, 0, 0.022, 0.05, 0, 0.013, 0.047], "Al in a cycle": [0, 0.098, 5.0, 68, 820, 6900, 41000], "Sc from the precursor alone": [0, 0, 0, 0, 0, 0, 0], "atoms from Al(CH3CH(CH2)CH3)3 alone, in one dose after a long exposure of the clean face": [0, 0.098, 4.1, 66, 820, 6900, 41000], "still_changing_in_the_last_cycle": "150 °C", "at_175_°C_where_the_cycles_give_no_growth": {"left_on_each_nm2": {"Al*": 14, "Al(CH3CH(CH2)CH3)*": 2.8, "ScCl3*": 2.2, "ScCl2*": 0.58}, "most_limiting_step": "ScCl* → Sc* + Cl*, in the dose and purge of Al(CH3CH(CH2)CH3)3. Its barrier on the bare face is 1.10 eV. Made ten times faster both ways, it raises the growth a few cycles later from 0.0074 to 0.016, the most of 15 tried that pile up no residue. Over the last 20 of 200 more cycles the mean growth is 0.015 with that haste, and 0.0074 without. It makes a bare adatom, which real growth may not need."}}, "optB88-vdW": {"°C": [100, 150, 200, 250, 300, 350, 400], "Sc in a cycle": [0, 0.0068, 0.039, 0.17, 0.67, 0.91, 3.1], "Al in a cycle": [0.12, 200, 2900, 26000, 170000, 660000], "Sc from the precursor alone": [0, 0, 0, 0, 0, 0, 0], "atoms from Al(CH3CH(CH2)CH3)3 alone, in one dose after a long exposure of the clean face": [0.15, 9.1, 200, 2900, 26000, 170000, 660000], "still_changing_in_the_last_cycle": "100 °C", "at_100_°C_where_the_cycles_give_no_growth": {"left_on_each_nm2": {"Al*": 14, "Al(CH3CH(CH2)CH3)*": 3.1, "ScCl3*": 2.6, "H*": 1.2}, "most_limiting_step": "ScCl* → Sc* + Cl*, in the dose and purge of Al(CH3CH(CH2)CH3)3. Its barrier on the bare face is 1.01 eV. Made ten times faster both ways, it raises the growth a few cycles later from 3.2e-05 to 0.0002, the most of 18 tried that pile up no residue. Over the last 20 of 200 more cycles the mean growth is 0.00024 with that haste, and 7.1e-05 without. It makes a bare adatom, which real growth may not need."}}, "RPBE": {"outcomes": {"50 to 650 °C": "no growth of Al3Sc"}, "°C": [100, 150, 200, 250, 300, 350, 400], "Sc in a cycle": [0, 0, 0, 0, 0, 0, 0], "Al in a cycle": [0, 0, 0, 0, 0, 0, 0], "Sc from the precursor alone": [0, 0, 0, 0, 0, 0, 0], "still_changing_in_the_last_cycle": "500 and 550 to 600 °C", "where_the_layer_swings_from_cycle_to_cycle_so_that_the_last_ones'_mean_is_given": "625 to 650 °C", "at_400_°C_where_the_cycles_give_no_growth": {"left_on_each_nm2": {}, "most_limiting_step": "AlCl* → AlCl(g), in the dose and purge of ScCl3. Its barrier on the bare face is 1.80 eV. Made ten times faster both ways, it raises the growth a few cycles later from 0.00039 to 0.0031, the most of 1 tried that pile up no residue. Over the last 20 of 200 more cycles the mean growth is 0.0017 with that haste, and 0.00026 without."}}, "rev-vdW-DF2, if every adsorbate crowds every other": {"50 to 100 °C": "no growth of Al3Sc", "125 to 275 °C": "no growth of Al3Sc; the co-reactant by itself, from the clean face, goes on depositing its own metal", "300 °C": "growth; the co-reactant by itself, from the clean face, goes on depositing its own metal", "325 °C": "growth, off the film's composition; the co-reactant by itself, from the clean face, goes on depositing its own metal", "350 °C": "the cycles deposit an excess of the co-reactant's metal, off the film's composition; the co-reactant by itself, from the clean face, goes on depositing its own metal", "375 to 400 °C": "growth, off the film's composition; the co-reactant by itself, from the clean face, goes on depositing its own metal", "425 °C": "growth; the co-reactant by itself, from the clean face, goes on depositing its own metal", "450 to 500 °C": "growth, with solid C favoured; the co-reactant by itself, from the clean face, goes on depositing its own metal", "525 to 650 °C": "growth, with solid C favoured; a dose converts or removes nearly all of the main solid within reach, so the amounts may depend on that assumed depth; the co-reactant by itself, from the clean face, goes on depositing its own metal"}, "rev-vdW-DF2, if a metal atom can join or leave the film with one halogen, as at a kink": {"50 to 75 °C": "no growth of Al3Sc", "100 °C": "no growth of Al3Sc, with solid Al4C3 favoured; the co-reactant by itself, from the clean face, goes on depositing its own metal", "125 °C": "the cycles deposit an excess of the co-reactant's metal, with solid Al4C3 favoured; the co-reactant by itself, from the clean face, goes on depositing its own metal", "150 °C": "the cycles deposit an excess of the co-reactant's metal, with solid C favoured; the co-reactant by itself, from the clean face, goes on depositing its own metal", "175 to 250 °C": "the cycles deposit an excess of the co-reactant's metal, off the film's composition, with solid C favoured; the co-reactant by itself, from the clean face, goes on depositing its own metal", "275 °C": "the cycles deposit an excess of the co-reactant's metal, with solid C favoured; the co-reactant by itself, from the clean face, goes on depositing its own metal", "300 to 350 °C": "the cycles deposit an excess of the co-reactant's metal, off the film's composition, with solid C favoured; the co-reactant by itself, from the clean face, goes on depositing its own metal", "375 to 650 °C": "the cycles deposit an excess of the co-reactant's metal, off the film's composition, with solid C favoured; a dose converts or removes nearly all of the main solid within reach, so the amounts may depend on that assumed depth; the co-reactant by itself, from the clean face, goes on depositing its own metal"}}, "one_simulated_cycle": {"about": "Cycle 100 of rev-vdW-DF2's simulation at 225 °C, on each nm². Only the largest amounts are given.", "doses": [{"dose": "ScCl3", "gases_given_off_less_taken_up": {"H2(g)": 0.45, "[ScCl3]2(g)": -0.082, "ScCl3(g)": 0.0097}, "left_after_its_purge": {"Al*": 14, "ScCl3*": 1.7, "C2*": 1.6, "C*": 0.63, "CHCC*": 0.37}, "change_in_solids": {}}, {"dose": "Al(CH3CH(CH2)CH3)3", "gases_given_off_less_taken_up": {"CH3C(CH2)CH3(g)": 2500, "H2(g)": 1300, "Al(CH3CH(CH2)CH3)3(g)": -840, "Al(CH3CH(CH2)CH3)2Cl(g)": 0.47, "CH3CH(CH3)CH3(g)": 0.11, "C2H4(g)": 0.018}, "left_after_its_purge": {"Al*": 14, "ScCl3*": 1.6, "C2*": 1.3, "C*": 0.57, "CHCC*": 0.26, "CH3C(CH)CH*": 0.17}, "change_in_solids": {"Al(s)": 840, "Al3Sc(s)": 0.15}}], "atoms_still_piling_up_in_each_cycle": {"C": 0.019, "H": 0.0091}}, "simulated_window_up_to_400_°C": {"rev-vdW-DF2": "none", "r²SCAN+rVV10": "none", "optB88-vdW": "none", "RPBE": "none", "agreement": "No functional has one.", "rev-vdW-DF2, if every adsorbate crowds every other": "none", "rev-vdW-DF2, if a metal atom can join or leave the film with one halogen, as at a kink": "none"}}